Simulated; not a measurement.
{"formula": "La2C2O", "space_group": "C2/c", "property": "orbital make-up of the electronic states", "method": {"name": "r²SCAN, with Löwdin's projections of the states", "program": "our DFT code", "known_error": "In our tests on 61 crystals, our DFT code and VASP agreed within 0.05 eV on a centre and 1 point on a share nine times in ten, but another choice of orbitals often changes a share by 10 to 60% of itself, and typically moves a centre by 0.1 eV, or by 0.3 for an early metal's d and 0.7 for a metal's p."}, "notes": ["Our DFT code projects the states on free atoms' orbitals, made orthogonal by Löwdin's method, and our own script averages over energy, so counts and shares are approximate.", "A shell's centre is the mean energy of the middle 80% of its filled states, over all its element's atoms, and its marks are the means around their 10% and 90% points. Its count includes its share of the bonds, so a formally empty shell has one too.", "What a shell has below the lowest energy that is counted, as in the 2s bands of N, O and F, is left out, so its count can be short.", "Energies are from the Fermi level, and states are counted down to −12 eV. A shell may have gaps between its marks, so its centre is a mean and needn't be a level. Weight in a distant band can pull a mark far out, and the centre too.", "Densities of states are of both spins, and are converged to about 5%, except beside narrow peaks and in dips. Those at the Fermi level are averaged over about 0.1 eV, so beside a steep edge they take in its tail.", "The rest of the states lies in shells that aren't named, such as most elements' outer s, or in no orbital, as between the atoms. Most metals' empty p shells aren't projected on, so their neighbours' counts and shares take in part of that weight.", "The d shell of La is wide enough to take in part of the neighbours' states, so its weight in the filled states and at the Fermi level can be too high.", "The f shell of La is empty in the free atom, so its count is mixed in from other states, and its weight in the filled states and at the Fermi level depends much on the projection."], "values": {"filled_shells": {"La 5d": {"electrons_per_atom": 1.6, "centre_eV": -3.11, "lower_mark_eV": -5.9, "upper_mark_eV": -0.3}, "La 4f": {"electrons_per_atom": 0.2, "centre_eV": -2.81, "lower_mark_eV": -5.3, "upper_mark_eV": -0.2}, "C 2p": {"electrons_per_atom": 2.8, "centre_eV": -3.9, "lower_mark_eV": -5.8, "upper_mark_eV": -1.6}, "O 2p": {"electrons_per_atom": 4.8, "centre_eV": -4.19, "lower_mark_eV": -4.8, "upper_mark_eV": -3.3}}, "states_at_the_fermi_level_per_eV_per_atom": 0.3, "mean_states_per_eV_per_atom_in_ranges_from_the_fermi_level": {"−1.5 to 0 eV": 0.27, "−0.3 to 0 eV": 0.38, "0 to 0.3 eV": 0.33, "0 to 1.5 eV": 0.37}, "shares_at_the_fermi_level_percent": {"La 5d": 48, "C 2p": 34, "La 4f": 10, "O 2p": 3, "the rest": 5}, "states_at_the_fermi_level_per_eV_per_atom_of_its_element": {"La 5d": 0.37, "La 4f": 0.079, "C 2p": 0.26, "O 2p": 0.041}}, "structure": {"cell": {"a": 13.701, "b": 4.364, "c": 6.747, "beta": 108.81}, "sites": [["La", "8f", 0.1289, 0.1673, 0.0951], ["C", "8f", 0.2257, 0.3701, 0.5206], ["O", "4e", 0, 0.9597, 0.25]], "relaxed_in": "r²SCAN", "starting_structure": "a calculated one from the Alexandria database"}, "ground_state": {"method": "r²SCAN", "program": "our DFT code", "energy_above_hull_meV_per_atom": 63, "magnetic_order": "none"}, "notes_on_the_results": {"notes": ["Within 1.5 eV of the Fermi level the density of states, per eV and atom and averaged over about 0.1 eV, is highest (0.61) at +1.20 eV. Unaveraged, it is under 0.002, as in a gap or a very light band, from about −2.73 to −1.33 eV."]}, "run_times": {"this_property": ["Our DFT code, r²SCAN single point with density of states (10 atoms, 486 k-points, 2,816-point k-mesh for the density of states): 51 s on 16 vCPUs (AMD EPYC)."]}}